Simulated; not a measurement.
{"formula": "NaCeTi2O6", "space_group": "Pmn2_1", "property": "band gap", "method": {"name": "HSE06, without phonons or spin–orbit coupling", "program": "dft", "known_error": "We have no test on such magnets, and in our tests on 44 magnetic insulators of 3d metals HSE06 missed the measured gap by 0.7 eV on average."}, "notes": ["Coordinates of k are in the reciprocal axes of the conventional cell.", "The remaining notes are on the crystal's structure and ground state.", "r²SCAN+U can choose the wrong magnetic order, or give one to a crystal that really has none."], "caution": "The crystal's structure or ground state is in some doubt; see the notes after the results.", "values": {"band_gap_eV": 1.93, "gap_type": "direct", "valence_top_at": "Γ", "conduction_bottom_at": "Γ", "least_direct_gap_eV": 1.93, "sizes_of_the_largest_moments_within_atomic_spheres_μB": {"Ce": 0.92}}, "structure": {"cell": {"a": 7.694, "b": 5.466, "c": 5.424}, "sites": [["Na", "2a", 0, 0.2249, 0], ["Ce", "2a", 0, 0.7168, 0.4895], ["Ti", "4b", 0.2487, 0.2459, 0.4937], ["O", "2a", 0, 0.261, 0.5623], ["O", "2a", 0, 0.7629, 0.9279], ["O", "4b", 0.2142, 0.9646, 0.283], ["O", "4b", 0.2161, 0.4691, 0.2176]], "relaxed_in": "r²SCAN+U (U = 1 eV on Ce and 1.4 eV on Ti)", "starting_structure": "a guess, made by putting other elements into another crystal's structure, and relaxing or resizing it with learned potentials"}, "ground_state": {"method": "r²SCAN+U", "program": "dft", "energy_above_hull_meV_per_atom": 0, "band_gap_eV": 0.7, "magnetic_order": "antiferromagnetic", "kind_of_order_is_decided_in_this_method": false}, "notes_on_the_results": {"notes": ["The valence bands are as high at the zone-boundary point k = (0, 0.5, 0), to within 0.01 eV.", "The remaining notes are on the crystal's structure and ground state.", "The magnetic order is undecided, since the lowest states are too close to rank with confidence.", "The gap depends on the order: in r²SCAN+U and on the same k-points, another state, with a net moment of 1.0 μB per formula unit, has a gap that is 0.11 eV narrower."]}, "run_times": {"this_property": ["HSE06 single point with band energies (20 atoms, 32 k-points, bands at 3 k-points, spin-polarised): 4.5 min on 16 vCPUs (AMD EPYC)."]}}